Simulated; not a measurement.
{"formula": "La2MnGaO6", "space_group": "P2_1/c", "property": "relaxed structure and formation energy", "method": {"name": "r²SCAN+U (U = 1.7 eV on Mn)", "program": "dft", "known_error": "On oxides and halides with a U in our tests, it missed measured formation enthalpies by 0.03 eV per atom and volumes by 1% on average. Its competing phases and elements may have used any of our builds. Put on one zero, their energies agreed within 0.13 meV per atom in nine of ten, but about one magnetic run in fifty ended in another state."}, "notes": ["A learned potential took the relaxation's first steps, and DFT finished it. No distortion of lower symmetry was looked for, except any that an order of spins or orbitals brings, so the crystal may be unstable against one.", "The hull is built from a list of measured and predicted phases of these elements, in the same method. Most of those were relaxed by a learned potential and then loosely by DFT, which in a few left the potential's cell as it was.", "The energies of the metals with a U, and of O₂, F₂ and Cl₂, each have a shift that is fitted to measured formation enthalpies.", "A label such as O1 counts that element's sites, in the structure's order.", "Through its 9 O, La shares faces with 1 Mn and 1 Ga, edges with 6 La, 3 Mn and 3 Ga, and corners with 6 La. Through its 6 O, Mn shares faces with 2 La, edges with 6 La, and corners with 6 Ga. Through its 6 O, Ga shares faces with 2 La, edges with 6 La, and corners with 6 Mn.", "Our list of phases has no other structure of this formula, so none was compared.", "The relaxed crystal is itself among the listed phases, one from the Materials Project.", "In our tests on oxides, the gap in r²SCAN with a U missed measured ones by 0.5 eV on average, and was about as often too wide as too narrow.", "r²SCAN+U can choose the wrong magnetic order, or give one to a crystal that really has none."], "caution": "Some of these results are doubtful; see the notes after them.", "structure": {"cell": {"a": 5.471, "b": 5.462, "c": 9.683, "beta": 123.35}, "sites": [["La", "4e", 0.2407, 0.0257, 0.7483], ["Mn", "2a", 0, 0, 0], ["Ga", "2d", 0.5, 0, 0.5], ["O", "4e", 0.1763, 0.2247, 0.4603], ["O", "4e", 0.2319, 0.717, 0.4582], ["O", "4e", 0.3406, 0.0111, 0.2659]], "relaxed_in": "r²SCAN+U (U = 1.7 eV on Mn)", "before_relaxation": {"source": "a calculated one from the Materials Project", "space_group": "P2_1/c", "cell": {"a": 5.521, "b": 5.55, "c": 9.747, "beta": 123.28}, "sites": [["La", "4e", 0.2385, 0.0345, 0.748], ["Mn", "2a", 0, 0, 0], ["Ga", "2d", 0.5, 0, 0.5], ["O", "4e", 0.1671, 0.2198, 0.4557], ["O", "4e", 0.2312, 0.7118, 0.4532], ["O", "4e", 0.3484, 0.0155, 0.2659]]}}, "values": {"formation_energy_eV_per_atom": -3.017, "energy_above_hull_meV_per_atom": 15, "band_gap_eV": 1.05, "gap_is_direct": false, "least_direct_gap_eV": 1.51, "density_g_per_cm3": 6.85, "volume_Å3_per_atom": 12.09, "magnetic_order": "ferromagnetic", "kind_of_order_is_decided_in_this_method": true, "net_moment_μB_per_formula_unit": 4.0, "dimensions_of_bonding": 3, "is_polar": false, "nearest_neighbours_Å": {"Ga–O": 1.93, "Mn–O": 1.93, "La–O": 2.38}, "neighbours": {"La": "9 O at 2.38 to 2.97 Å [1 more O at 3.11 Å]", "Mn": "6 O (2 at 1.93, 2 at 1.94 and 2 at 2.20 Å) [MnO₆ octahedron, uneven bonds]", "Ga": "6 O (2 at 1.93 and 4 at 2.01 Å) [GaO₆ octahedron]", "O1": "1 Mn at 1.94 Å, 1 Ga at 2.01 Å (Mn–O–Ga 157°) and 3 La (1 at 2.47, 1 at 2.64 and 1 at 2.83 Å)", "O2": "1 Mn at 1.93 Å, 1 Ga at 2.01 Å (Mn–O–Ga 157°) and 3 La (1 at 2.45, 1 at 2.64 and 1 at 2.91 Å)", "O3": "1 Ga at 1.93 Å, 1 Mn at 2.20 Å and 3 La (1 at 2.38, 1 at 2.57 and 1 at 2.97 Å)"}, "shortest_distances_of_other_pairs_Å": {"La–Mn": 3.28, "La–Ga": 3.3, "La–La": 3.81, "Mn–Ga": 3.87}, "lowest_mixture_of_other_formulas": [{"formula": "LaGaO3", "space_group": "Pnma", "share_of_atoms": 0.5, "formation_energy_eV_per_atom": -3.054, "structure_is_from": "the Materials Project"}, {"formula": "LaMnO3", "space_group": "Pnma", "share_of_atoms": 0.5, "formation_energy_eV_per_atom": -3.01, "structure_is_from": "the Materials Project"}], "energy_above_that_mixture_meV_per_atom": 15}, "notes_on_the_results": {"notes": ["The formation energy is relative to double hcp La, Mn's fitted energy, α-Ga and O₂'s fitted energy.", "The gap depends on the magnetic order: on the k-points of the final runs in r²SCAN+U, an order with opposed spins at +1.0 meV per Mn has a gap about 0.4 eV wider than the given order's.", "Occupations of the d shells' natural orbitals, out of 1 for each spin, with U = 1.7 eV on Mn: Mn, majority 1.00, 0.99 × 2, 0.98, 0.46 and minority 0.25, 0.15, 0.09, 0.07 × 2.", "The electrons with a U may settle in several states, and this is the lowest that a search found in this cell.", "The band gap is indirect, from Γ to the zone-boundary point k = (0.5, 0.5, 0). Both edges of the gap belong to the majority spin. The least direct gap within one spin lies at the zone-boundary point k = (0.5, 0.5, 0). Here k is in the reciprocal axes of the conventional cell."]}, "run_times": {"relaxation_and_ground_state": ["The learned potential PET-OMat, first guess at the structure, which DFT may not use (20 atoms): 13 s on 4 vCPUs (AMD EPYC).", "r²SCAN+U single point, 8 runs (20 atoms, spin-polarised): from 12 s to 19 s (both of those: 24 k-points, light settings) on 4 vCPUs (AMD EPYC), summing to 2.0 min.", "r²SCAN+U single point, 11 runs (spin-polarised): from 9 s (40 atoms, 12 k-points, light settings) to 48 s (40 atoms, 80 k-points) on 16 vCPUs (AMD EPYC), summing to 3.5 min.", "r²SCAN+U search for the lowest filling of the orbitals, 2 runs (20 atoms, 12 k-points, spin-polarised, light settings): 9 to 17 s each on 4 vCPUs (AMD EPYC).", "r²SCAN+U relaxation (20 atoms, 36 k-points, spin-polarised, 6 steps): 18 s on 16 vCPUs (AMD EPYC).", "r²SCAN+U single point with band energies, 3 runs (20 atoms, 160 k-points, spin-polarised): from 20 s (bands at 15 k-points) to 31 s (bands at 91 k-points) on 16 vCPUs (AMD EPYC), summing to 73 s.", "Together these used 92 vCPU-minutes."]}}